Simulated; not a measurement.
{"material": "Aea2 Si₂CN₄(100) on Im-3m Nb(100)", "what": "A dielectric film's permittivity, and the inverse capacitance of its ideal interface, calculated in r²SCAN+rVV10", "check_against_measurements": "The interface capacitance from this method failed its check against measurements, so it is only an ideal, abrupt interface's and shouldn't be taken for a real device's. On six measured capacitors it did worse than guessing, being about 60 m²/F too low for two of amorphous Al₂O₃, for which sapphire stood in, and from 7 too low to 9 too high for the others. The permittivities were far better than guessing, but also missed the bars that were set beforehand: the static one through a few crystals with soft modes, and the electronic one narrowly.", "cell": {"method": "Both lattices are from r²SCAN+rVV10 in VASP, and the electrode is strained to fit the film. This is the pair's smallest fit, whose faces needn't be those that would grow. The learned potential PET-MAD, with D3's dispersion, relaxed 32 placings and chose the endings and how the two lie. r²SCAN+rVV10 in our DFT code then relaxed the stack to 0.01 eV/Å, within any symmetry that it nearly had, and with the electrode's last 3 Å held where that potential left it. The DFT runs have no spin. It wasn't searched for unstable modes, and nothing tests whether the two would react.", "film": {"bulk_lattice_lengths_A": [5.447, 13.937, 4.835], "atoms": 63, "thickness_between_outer_atoms_A": 23.0, "plane_at_the_interface_before_relaxing": "1 Si and 1 N"}, "electrode": {"bulk_lattice_lengths_A": [3.294, 3.294, 3.294], "atoms": 18, "thickness_between_outer_atoms_A": 7.9, "plane_at_the_interface_before_relaxing": "3 Nb", "strain_in_the_plane": "+3.8% and −0.3%"}, "shortest_distance_across": "2.22 Å, from the electrode's Nb to the film's N"}, "definitions": "The permittivity is along the film's normal. For a film of thickness t, 1/C per area is t/(ε ε₀) plus this one interface's inverse capacitance, and a capacitor's other interface adds its own. t counts from where the film would begin if all its atoms had the density of its middle, and each Å by which that plane is moved into the film adds 11.29/ε m²/F. A negative value only means that the film acts thinner than t. The added oxide thickness is the same quantity in Å of SiO₂. The electrode's imperfect screening is included. A small part of that, the Fermi level's rise within its bands, was worked out from its levels outside the program. Here t counts from 1.07 Å above the electrode's highest atom. Our DFT code's own output counts t from the input's dielectric_boundary, midway between the two sides, and lacks that small part, so it prints another value.", "with_relaxed_ions": {"method": "r²SCAN+rVV10, on 6×4 k-points with 0.15 eV of Gaussian smearing. A charged sheet over the film draws in 3×10¹² electrons per cm², and the values come from a straight line through the potential's change in the film. The ions relax in its field, at 0 K, with the film free along its normal and in shear but clamped in its plane. Constant forces cancel those that the first relaxation left.", "program": "Our DFT code (PAW, 500 eV)", "known_error": "The permittivity was a median of 4% from measurements at room temperature, on 39 crystals, but four of the five measured above 30 came out 18 to 110% too high. The inverse capacitance failed its check, and in trials on about 40 stacks a thicker film, a tighter relaxation or an electrode's finer k-mesh moved it by up to 0.8 m²/F, but for one that then fell into another structure.", "errors_from_the_lines_bend_and_any_leak_alone": {"permittivity": 0.03, "inverse_capacitance_m2_per_F": 0.2}, "static_permittivity": 5.14, "inverse_interface_capacitance_m2_per_F": -1.8, "added_oxide_thickness_A": -0.6}, "with_frozen_ions": {"method": "r²SCAN+rVV10, on 6×4 k-points with 0.15 eV of Gaussian smearing. A charged sheet over the film draws in 3×10¹² electrons per cm², and the values come from a straight line through the potential's change in the film. The ions are frozen.", "program": "Our DFT code (PAW, 500 eV)", "known_error": "The permittivity was 5% too high on average, against 36 measured crystals. This inverse capacitance wasn't compared with measurements. A k-mesh twice as fine moved it by up to 0.3 m²/F on ten electrodes. VASP repeated it within 0.5 on five of the six stacks that had a value in both codes.", "errors_from_the_lines_bend_and_any_leak_alone": {"permittivity": 0.009, "inverse_capacitance_m2_per_F": 0.1}, "electronic_permittivity": 2.88, "inverse_interface_capacitance_m2_per_F": -3.1, "added_oxide_thickness_A": -1.1}, "bulk_crystal": {"method": "The dielectric response of the film's bulk crystal in r²SCAN+rVV10, along the film's normal, at 0 K and in a fixed cell", "program": "our DFT code", "known_error": "Against measurements, the electronic value was 5% too high on average (41 crystals). The static one was a median of 5% off (43), but up to 60% too high where a mode is soft, and over three times too high in rutile.", "pressure_at_this_lattice_GPa": -0.2, "static_permittivity": 5.17, "electronic_permittivity": 2.85}, "structure": {"about": "As relaxed above. The first 63 atoms are the film's.", "cell_in_the_plane_A": [[4.835, 0.0], [2.418, 6.968]], "symbols": "N Si N C N Si N N Si N C N Si N N Si N C N Si N N Si N C N Si N N Si N C N Si N N Si N C N Si N N Si N C N Si N N Si N C N Si N N Si N C N Si N Nb Nb Nb Nb Nb Nb Nb Nb Nb Nb Nb Nb Nb Nb Nb Nb Nb Nb", "positions_A": "4.04 2.81 38.59; 2.54 2.45 38.13; 1.84 0.96 38.24; 4.47 6.72 38.17; 4.60 5.54 38.12; 4.75 3.91 37.57; 1.60 3.61 37.30; 4.03 3.86 35.96; 2.35 4.24 35.85; 2.09 5.92 35.70; 6.97 7.07 35.34; 4.54 1.26 35.00; 4.77 2.93 34.72; 1.61 3.35 34.57; 4.04 3.37 33.21; 2.35 3.08 33.04; 2.04 1.49 32.52; 2.08 0.28 32.60; 4.47 6.05 32.68; 4.77 4.48 32.11; 1.62 4.16 31.91; 4.04 4.26 30.56; 2.36 4.62 30.42; 2.07 6.27 30.16; 4.54 0.48 29.92; 4.53 1.66 29.68; 4.78 3.30 29.34; 1.62 3.68 29.18; 4.03 3.68 27.83; 2.37 3.29 27.67; 2.12 1.65 27.34; 2.13 0.47 27.09; 4.50 6.26 26.83; 4.78 4.61 26.58; 1.62 4.24 26.44; 4.04 4.14 25.09; 2.36 4.46 24.89; 2.06 6.03 24.32; 4.51 0.26 24.43; 4.47 1.46 24.54; 4.77 3.04 23.98; 1.62 3.34 23.79; 4.03 3.27 22.44; 2.36 2.86 22.31; 2.12 1.19 22.09; 2.14 0.04 21.74; 4.54 5.85 21.39; 4.78 4.18 21.18; 1.61 3.77 21.04; 4.04 3.69 19.70; 2.35 3.98 19.49; 2.06 5.56 18.93; 6.95 6.76 19.09; 4.52 0.98 19.25; 4.77 2.55 18.63; 1.61 2.86 18.40; 4.01 2.73 17.09; 2.36 2.24 16.97; 2.23 0.49 17.01; 4.86 6.37 16.55; 5.10 5.28 16.03; 4.78 3.53 15.70; 1.54 2.79 15.56; 2.87 6.09 6.00; 5.29 6.10 7.43; 2.87 6.10 9.04; 5.28 6.09 10.74; 2.87 6.07 12.36; 5.31 6.02 13.82; 2.87 1.45 6.00; 5.29 1.45 7.43; 2.86 1.46 9.03; 5.28 1.45 10.74; 2.87 1.40 12.32; 5.40 1.56 13.87; 5.28 3.77 6.00; 2.87 3.78 7.43; 5.29 3.78 9.04; 2.87 3.77 10.73; 5.27 3.78 12.29; 2.79 3.59 13.91"}, "run_times": ["structure search with the learned potential PET-MAD and D3 (81 atoms): 204 s on 16 vCPUs (AMD EPYC).", "r²SCAN+rVV10 relaxation of the stack in our DFT code (81 atoms): 502 s on 16 vCPUs (AMD EPYC).", "r²SCAN+rVV10 gating of the stack with frozen ions in our DFT code (81 atoms): 286 s on 16 vCPUs (AMD EPYC).", "r²SCAN+rVV10 gating of the stack with relaxed ions in our DFT code (81 atoms): 875 s on 32 vCPUs (AMD EPYC).", "r²SCAN+rVV10 dielectric response of the bulk crystal in our DFT code (14 atoms): 118 s on 16 vCPUs (AMD EPYC)."]}